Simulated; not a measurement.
{"material": "amorphous Si₈₀Ge₁₂P₈ oxide", "nominal_atomic_percent": {"Ge": 3.95, "O": 67.11, "P": 2.63, "Si": 26.32}, "how_its_cells_were_made": "The learned potential PET-MAD-S 1.6 cooled 6 melts of about 99 atoms (starting temperature 4400 to 4500 K) at 97 to 99 K/ps, with its pressure corrected to DFT's, to 45% of their starting temperature, and then to 300 K in a few ps. VASP, in r²SCAN+rVV10 without spin, then relaxed each glass's atoms and volume at 0 K. Springs kept the hot anions from pairing. So fast a quench leaves more disorder than a real glass has, and the composition may really crystallise or unmix.", "cell": "Number 5 of 6. One cell's values scatter about the glass's.", "atoms_in_the_cell": {"Ge": 4, "O": 65, "P": 2, "Si": 26}, "structure": {"method": "A learned potential's quench, last relaxed in r²SCAN+rVV10 by our DFT code.", "cubic_cell_side_angstrom": 11.38, "positions_angstrom": {"Ge": [[9.99, 9.57, 7.78], [5.23, 4.46, 2.97], [9.05, 1.25, 8.68], [2.99, 6.13, 9.11]], "O": [[11.1, 5.23, 0.12], [1.76, 8.93, 6.19], [1.77, 11.3, 7.59], [1.98, 6.03, 1.45], [0.73, 7.57, 10.96], [9.4, 4.74, 7.3], [2.88, 6.28, 5.25], [1.78, 2.54, 7.93], [7.69, 9.93, 10.18], [9.43, 8.1, 3.68], [0.28, 4.63, 8.56], [10.54, 9.17, 6.17], [1.48, 9.84, 10.03], [9.07, 11.13, 0.97], [7.09, 4.09, 6.41], [3.99, 10.22, 9.17], [5.05, 6.89, 6.64], [10.18, 2.56, 8.76], [6.93, 0.48, 3.24], [8.49, 5.59, 3.2], [1.68, 11.25, 5.1], [2.58, 1.42, 1.13], [2.19, 5.42, 10.46], [3.95, 10.34, 6.51], [9.24, 4.77, 9.85], [5.95, 2.89, 3.12], [5.24, 5.4, 4.45], [2.44, 0.84, 9.9], [4.49, 0.2, 2.4], [7.16, 6.11, 7.99], [1.13, 4.31, 6.09], [1.18, 3.54, 1.5], [4.09, 1.13, 7.91], [11.37, 0.92, 1.13], [6.47, 9.57, 5.17], [2.83, 4.96, 7.86], [8.8, 4.02, 1.06], [0.35, 6.76, 5.57], [8.33, 9.1, 7.78], [3.38, 10.44, 0.33], [6.53, 11.26, 0.71], [5.92, 9.47, 2.66], [6.29, 5.18, 1.77], [8.23, 1.06, 10.22], [8.36, 6.45, 5.64], [1.96, 10.72, 2.59], [0.41, 8.75, 3.9], [6.25, 10.81, 8.05], [11.06, 6.97, 2.17], [1.26, 4.97, 3.68], [5.99, 1.78, 5.56], [2.14, 7.62, 8.73], [10.81, 11.28, 3.4], [4.64, 8.0, 4.27], [8.52, 6.31, 0.58], [3.58, 4.23, 2.5], [4.72, 6.26, 9.21], [10.66, 9.42, 1.78], [8.14, 2.35, 4.74], [6.94, 7.54, 3.69], [10.04, 11.26, 8.23], [1.21, 1.73, 3.33], [7.91, 1.75, 7.47], [6.06, 8.34, 8.71], [10.96, 8.54, 8.8]], "P": [[6.02, 8.75, 4.06], [10.76, 8.24, 2.81]], "Si": [[2.51, 1.19, 8.32], [1.09, 6.09, 0.1], [4.44, 6.61, 5.18], [7.99, 5.37, 6.82], [3.11, 11.36, 1.62], [1.49, 4.09, 7.64], [7.34, 2.51, 6.19], [10.11, 4.17, 8.63], [6.0, 11.05, 2.22], [7.09, 9.56, 8.7], [0.4, 8.38, 5.51], [6.72, 1.84, 4.07], [0.98, 8.38, 9.6], [4.65, 10.97, 7.86], [1.17, 1.95, 1.71], [5.75, 6.88, 8.12], [2.33, 10.44, 6.33], [7.9, 11.19, 11.21], [7.91, 5.26, 1.71], [8.37, 6.9, 4.1], [1.04, 0.16, 3.68], [9.51, 5.11, 0.02], [2.03, 4.68, 2.31], [2.83, 10.67, 10.21], [10.46, 11.09, 1.8], [1.41, 5.59, 5.14]]}}, "density": {"method": "The volume that VASP's r²SCAN+rVV10 gave after the learned potential's quench.", "known_error": "It was 4% from the measured density (root mean square) in 45 oxide glasses and dense films.", "g_per_cm3": 2.39}, "thermal_conductivity": {"method": "Calculated by the harmonic theory of Allen and Feldman, in r²SCAN+rVV10 without spin, by our plane-wave PAW DFT code. That relaxed the cell's atoms again at its volume, to 0.003 eV/Å, and found its force constants by perturbation theory, at 500 eV and Γ. They were interpolated to 4×4×4 wavevectors, with the long-ranged forces of the Born charges. A mode's diffusivity sums its couplings to the others by the heat flux, and we gave that sum's delta function a Gaussian's standard deviation of 1.5 meV, which is four spacings of the lower half of the modes. The modes have Bose–Einstein statistics, and the structure is frozen at every temperature. Anharmonicity, the long free paths of sound waves, any electrons' heat and a film's interfaces are left out.", "known_error": "It usually reads low, and it failed its check on films. For about 55 bulk oxide glasses at room temperature, it gave a median 0.8 of the measured value, and 0.65 to 1.1 for eight in ten. About a quarter of those were measured as diffusivities, which we multiplied by our own heat capacities. For 19 oxide and nitride films the median was 0.8 too, but that range was 0.5 to 1.6, and it predicted the changes between one laboratory's films no better than assuming none. In–Zn and In–Ga–Zn oxides read 0.45 to 0.75, and no oxide of Hf or Zr could be checked. Other temperatures are nearly unchecked, and the cold values can be much lower still, as Si₃N₄'s was at 100 K.", "at_300_k_w_per_m_k": 0.801, "along_x_y_and_z_at_300_k_w_per_m_k": [0.752, 0.771, 0.881], "by_temperature_w_per_m_k": {"100 K": 0.426, "150 K": 0.574, "200 K": 0.675, "250 K": 0.747, "300 K": 0.801, "400 K": 0.877, "500 K": 0.925, "600 K": 0.957}}, "dielectric_response": {"method": "Perturbation theory in r²SCAN+rVV10 by our DFT code, on a shifted 2×2×2 mesh, with the ions' part from the harmonic modes at Γ. One soft mode can dominate that part in a cell.", "known_error": "These weren't themselves checked against measurements. In 356 oxide cells both constants were a median 2% above those of a method in VASP, whose static constant erred by about 25% against measured oxides. That one was 1.6 to 1.8 times too high for five of nine films with much La or Zr, and only 0.4 to 0.6 of the four highest measured constants, those of Nb₂O₅, SrTa₂O₆, LaLuO₃ and a bismuth borate.", "electronic_dielectric_constant": 2.19, "static_dielectric_constant": 3.92, "mean_born_charges_e": {"Ge": 3.28, "O": -1.58, "P": 3.38, "Si": 3.19}}, "run_times": ["r²SCAN+rVV10 relaxation, perturbation theory with a field and Allen–Feldman sums in our DFT code (97 atoms): 411 s on 16 vCPUs (AMD EPYC)."]}